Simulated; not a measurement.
{"formula": "Ba2GaSiP", "space_group": "P2_1/m", "property": "relaxed structure and formation energy", "method": {"name": "r²SCAN+rVV10", "program": "dft", "known_error": "On compounds with a large volume per atom in our tests, it missed measured formation enthalpies by 0.06 eV per atom and volumes by 1.7% on average. Its competing phases and elements may have used one too. Put on one zero, their energies agreed within 0.13 meV per atom in nine of ten, but about one magnetic run in fifty ended in another state."}, "notes": ["A learned potential took the relaxation's first steps, and DFT finished it. No distortion of lower symmetry was looked for, except any that an order of spins or orbitals brings, so the crystal may be unstable against one.", "The hull is built from a list of measured and predicted phases of these elements, in the same method. Most of those were relaxed by a learned potential and then loosely by DFT, which in a few left the potential's cell as it was.", "A label such as Ba1 counts that element's sites, in the structure's order.", "Our list of phases has no other structure of this formula, so none was compared."], "caution": "Some of these results are doubtful; see the notes after them.", "structure": {"cell": {"a": 7.799, "b": 4.313, "c": 9.863, "beta": 107.32}, "sites": [["Ba", "2e", 0.1968, 0.25, 0.4087], ["Ba", "2e", 0.2316, 0.25, 0.9568], ["Ga", "2e", 0.5155, 0.25, 0.7391], ["Si", "2e", 0.6541, 0.25, 0.2982], ["P", "2e", 0.8226, 0.25, 0.8246]], "relaxed_in": "r²SCAN+rVV10", "before_relaxation": {"source": "a calculated one from the Alexandria database", "space_group": "P2_1/m", "cell": {"a": 7.945, "b": 4.359, "c": 9.878, "beta": 106.97}, "sites": [["Ba", "2e", 0.2045, 0.25, 0.411], ["Ba", "2e", 0.2285, 0.25, 0.9549], ["Ga", "2e", 0.5188, 0.25, 0.7422], ["Si", "2e", 0.6504, 0.25, 0.2967], ["P", "2e", 0.8234, 0.25, 0.8243]]}}, "values": {"formation_energy_eV_per_atom": -0.78, "energy_above_hull_meV_per_atom": 96, "cohesive_energy_eV_per_atom": 3.95, "band_gap_eV": 0.12, "gap_is_direct": false, "least_direct_gap_eV": 0.39, "density_g_per_cm3": 4.23, "volume_Å3_per_atom": 31.67, "magnetic_order": "none", "dimensions_of_bonding": 3, "is_polar": false, "nearest_neighbours_Å": {"Ga–P": 2.29, "Ga–Si": 2.5, "Ba–P": 3.07}, "neighbours": {"Ba1": "2 P at 3.12 Å (87° apart), 3 Ga (1 at 3.46 and 2 at 3.71 Å) and 4 Si (2 at 3.52, 1 at 4.03 and 1 at 4.04 Å)", "Ba2": "3 P (1 at 3.07 and 2 at 3.17 Å), 1 Ga at 3.51 Å and 2 Si at 3.62 Å [1 more Si at 3.95 Å]", "Ga": "1 P at 2.29 Å and 2 Si at 2.50 Å", "Si": "2 Ga at 2.50 Å (119° apart) and 7 Ba at 3.52 to 4.04 Å", "P": "1 Ga at 2.29 Å and 5 Ba (1 at 3.07, 2 at 3.12 and 2 at 3.17 Å) [PGaBa₅ octahedron, angles 85 to 97°]"}, "lowest_mixture_of_other_formulas": [{"formula": "Ba4Ga5Si3", "space_group": "Fmm2", "share_of_atoms": 0.343, "formation_energy_eV_per_atom": -0.588, "structure_is_from": "our own calculations"}, {"formula": "Ba2SiP2", "space_group": "P2_1/c", "share_of_atoms": 0.286, "formation_energy_eV_per_atom": -1.12, "structure_is_by_analogy": true}, {"formula": "Ba4P3", "space_group": "Pbam", "share_of_atoms": 0.2, "formation_energy_eV_per_atom": -1.28, "structure_is_from": "the Materials Project"}, {"formula": "BaGaSi", "space_group": "P-6m2", "share_of_atoms": 0.171, "formation_energy_eV_per_atom": -0.574, "structure_is_from": "the Materials Project"}], "energy_above_that_mixture_meV_per_atom": 96}, "notes_on_the_results": {"notes": ["With a gap as narrow as this crystal's, r²SCAN+rVV10 can put the wrong valley lowest, as it does in Ge.", "Through its 2 P, Ba1 shares an edge with 1 Ba, and corners with 6 Ba (Ba–P–Ba 87 to 170°). Through its 3 P, Ba2 shares edges with 3 Ba, and corners with 6 Ba (Ba–P–Ba 86 to 170°). That count leaves out Ga and Si.", "The formation energy is relative to bcc Ba, α-Ga, diamond Si and black P (measured enthalpies usually start from red P or else from white P, which lies higher).", "No moments survive from a start with parallel spins.", "The band gap is indirect, from Γ to a point near k = (0.37, 0.42, −0.28). The least direct gap lies at Γ. Here k is in the reciprocal axes of the conventional cell.", "In r²SCAN+rVV10, a gap as narrow as this crystal's is often half the real one, or less."]}, "run_times": {"relaxation_and_ground_state": ["The learned potential PET-MAD, first guess at the structure, which DFT may not use (10 atoms): 14 s on 4 vCPUs (AMD EPYC).", "r²SCAN+rVV10 single point, 3 runs (10 atoms): from 7 s (36 k-points, light settings) to 19 s (32 k-points, spin-polarised) on 4 vCPUs (AMD EPYC), summing to 42 s.", "r²SCAN+rVV10 single point (10 atoms, 120 k-points): 8 s on 16 vCPUs (AMD EPYC).", "r²SCAN+rVV10 relaxation (10 atoms, 60 k-points, 6 steps): 12 s on 16 vCPUs (AMD EPYC).", "r²SCAN+rVV10 single point with band energies, 3 runs (10 atoms, 72 k-points): from 7 s (bands at 28 k-points) to 14 s (bands at 137 k-points) on 16 vCPUs (AMD EPYC), summing to 30 s.", "Together these used 17 vCPU-minutes."]}}